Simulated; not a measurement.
{"formula": "PdTeI6", "space_group": "C2/m", "property": "electric field gradients and quadrupole couplings", "method": {"name": "r²SCAN+rVV10", "program": "dft", "known_error": "In our tests on 74 crystals, 83 quadrupole couplings of various elements lay typically 10% from the measured ones, and within 25% four times in five, though small ones can be far off."}, "notes": ["The gradients are for atoms at rest. Vzz is the tensor's principal value of largest size. A coupling is the size of eQVzz/h, for the isotope's tabulated quadrupole moment Q (Stone, IAEA, INDC(NDS)-0833, 2021). A site's number counts its element's sites in the structure's order.", "Spin–orbit coupling is left out, which can move the gradients at and beside Te and I. In our tests it moved some heavy elements' by next to nothing, and Bi's in Bi₂Se₃ by over half.", "The remaining notes are on the crystal's structure and ground state.", "With spin–orbit coupling a gap in r²SCAN+rVV10 is usually too narrow, so it needn't be nearer the real one than the gap without."], "caution": "The crystal's structure or ground state is in some doubt; see the notes after the results.", "structure": {"cell": {"a": 7.498, "b": 11.747, "c": 7.347, "beta": 102.44}, "sites": [["Pd", "2a", 0, 0, 0], ["Te", "2c", 0, 0, 0.5], ["I", "4i", 0.3623, 0, 0.7504], ["I", "8j", 0.1252, 0.1624, 0.2438]], "relaxed_in": "r²SCAN+rVV10", "starting_structure": "a calculated one from the Alexandria database"}, "values": {"sites": {"Pd": {"Vzz_1e21_V_per_m2": null}, "Te": {"Vzz_1e21_V_per_m2": -13.2, "asymmetry": 0.47}, "I1": {"Vzz_1e21_V_per_m2": 63.3, "asymmetry": 0.13, "Vzz_axis": "towards a neighbouring Te", "isotope": "127I", "quadrupole_coupling_size_MHz": 1053, "highest_NQR_line_MHz": 315}, "I2": {"Vzz_1e21_V_per_m2": -64.9, "asymmetry": 0.13, "Vzz_axis": "at 89° to its shortest bond (to Pd)", "isotope": "127I", "quadrupole_coupling_size_MHz": 1080, "highest_NQR_line_MHz": 323}}}, "ground_state": {"method": "r²SCAN+rVV10", "program": "dft", "energy_above_hull_meV_per_atom": 79, "magnetic_order": "none"}, "notes_on_the_results": {"notes": ["In 10²¹ V/m², Vzz comes out as −19.3 (asymmetry 0.01) at Pd. That isn't given as a value, since it's what is left of large parts that cancel, on which our codes have disagreed.", "By Löwdin's projections, I1's p orbital along the axis of Vzz holds 1.46 electrons, and the two across it 1.92 each on average; I2's p orbital along the axis of Vzz holds 1.97 electrons, and the two across it 1.56 each on average. These counts move charge from anions to cations, so they compare only between sites with like neighbours, and to about 0.03 electron. In our tests such counts followed large changes of a gradient, but not always those of about 10%.", "The remaining notes are on the crystal's structure and ground state.", "The crystal's relaxation moved far from the starting structure.", "In our tests on compounds of Rh, Ir, Pd, Pt or Au with oxygen or a halogen, so narrow a gap in r²SCAN+rVV10 was typically 45 to 65% narrower than HSE06's, which may itself be too wide."]}, "run_times": {"this_property": ["r²SCAN+rVV10 single point with electric field gradients (8 atoms, 128 k-points): 14 s on 4 vCPUs (AMD EPYC).", "r²SCAN+rVV10 single point (8 atoms, 128 k-points): 20 s on 4 vCPUs (AMD EPYC).", "Together these used 2.3 vCPU-minutes."]}}